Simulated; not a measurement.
{"formula": "Zr6Ga3C2N", "space_group": "C2/m", "property": "relaxed structure and formation energy", "method": {"name": "r²SCAN", "program": "dft", "known_error": "On alloys and other crystals with few anions or none in our tests, it missed measured formation enthalpies by 0.05 eV per atom and volumes by 1.5% on average. Its competing phases and elements may have used any of our builds. Put on one zero, their energies agreed within 0.13 meV per atom in nine of ten, but about one magnetic run in fifty ended in another state."}, "notes": ["A learned potential took the relaxation's first steps, and DFT finished it. No distortion of lower symmetry was looked for, except any that an order of spins or orbitals brings, so the crystal may be unstable against one.", "The hull is built from a list of measured and predicted phases of these elements, in the same method. Most of those were relaxed by a learned potential and then loosely by DFT, which in a few left the potential's cell as it was.", "In our tests the cohesive energies of 22 transition metals missed by 0.4 eV per atom on average, and a compound carries its elements' errors in proportion.", "The states at the Fermi level are averaged over about 0.1 eV.", "A label such as Zr1 counts that element's sites, in the structure's order.", "Our list of phases has no other structure of this formula, so none was compared."], "values": {"formation_energy_eV_per_atom": -0.976, "energy_above_hull_meV_per_atom": 71, "cohesive_energy_eV_per_atom": 6.2, "band_gap_eV": 0.0, "states_at_fermi_level_per_eV_per_atom": 0.22, "unenhanced_sommerfeld_coefficient_mJ_per_K2_per_mol_of_atoms": 0.53, "density_g_per_cm3": 6.63, "volume_Å3_per_atom": 16.58, "magnetic_order": "none", "dimensions_of_bonding": 3, "is_polar": false, "nearest_neighbours_Å": {"Zr–C": 2.29, "Zr–N": 2.29, "Zr–Ga": 2.92}, "neighbours": {"Zr1": "1 N at 2.29 Å, 2 C at 2.30 Å, 3 Ga (2 at 2.93 and 1 at 2.94 Å) and 9 Zr (3 at 3.17, 2 at 3.31 and 4 at 3.32 Å)", "Zr2": "1 N at 2.29 Å, 2 C at 2.29 and 2.30 Å, 3 Ga (1 at 2.92 and 2 at 2.93 Å) and 9 Zr (3 at 3.17, 2 at 3.31 and 4 at 3.32 Å)", "Ga1": "6 Zr (4 at 2.93 and 2 at 2.94 Å) and 6 Ga (2 at 3.31 and 4 at 3.32 Å) [cuboctahedron]", "Ga2": "6 Zr (2 at 2.92 and 4 at 2.93 Å) and 6 Ga at 3.30 to 3.34 Å [cuboctahedron]", "C": "6 Zr (2 at 2.29 and 4 at 2.30 Å) [CZr₆ octahedron]", "N": "6 Zr at 2.29 Å [NZr₆ octahedron]"}, "lowest_mixture_of_other_formulas": [{"formula": "ZrGa", "space_group": "I4_1/amd", "share_of_atoms": 0.5, "formation_energy_eV_per_atom": -0.724, "structure_is_from": "the Materials Project"}, {"formula": "Zr3C2N", "space_group": "C2/c", "share_of_atoms": 0.5, "formation_energy_eV_per_atom": -1.371, "structure_is_from": "OQMD"}], "energy_above_that_mixture_meV_per_atom": 71}, "structure": {"cell": {"a": 5.743, "b": 9.955, "c": 7.219, "beta": 105.46}, "sites": [["Zr", "4i", 0.2283, 0, 0.6814], ["Zr", "8j", 0.2271, 0.3337, 0.6813], ["Ga", "2a", 0, 0, 0], ["Ga", "4g", 0, 0.3321, 0], ["C", "4h", 0, 0.1667, 0.5], ["N", "2d", 0, 0.5, 0.5]], "relaxed_in": "r²SCAN", "before_relaxation": {"source": "a calculated one from the Alexandria database", "space_group": "C2/m", "cell": {"a": 5.759, "b": 9.973, "c": 7.299, "beta": 105.22}, "sites": [["Zr", "4i", 0.2275, 0, 0.6807], ["Zr", "8j", 0.2263, 0.3337, 0.6803], ["Ga", "2a", 0, 0, 0], ["Ga", "4g", 0, 0.3316, 0], ["C", "4h", 0, 0.1666, 0.5], ["N", "2d", 0, 0.5, 0.5]]}}, "notes_on_the_results": {"notes": ["Through its 2 C and 1 N, each Zr shares edges with 3 Zr, and corners with 9 Zr (Zr–N/C–Zr 93 to 180°). That count leaves out Ga.", "The formation energy is relative to ω-Zr (lower in r²SCAN than its usual form), α-Ga, graphite and N₂ molecules.", "No lower state came from starting with parallel spins."]}, "run_times": {"relaxation_and_ground_state": ["The learned potential PET-MAD, first guess at the structure, which DFT may not use (12 atoms): 10 s on 4 vCPUs (Intel Xeon).", "r²SCAN single point, 2 runs (12 atoms): 15 s (180 k-points, light settings) and 17 s (48 k-points, spin-polarised) on 4 vCPUs (AMD EPYC).", "r²SCAN single point, 3 runs (12 atoms): from 9 s (180 k-points, spin-polarised, light settings) to 12 s (450 k-points) on 16 vCPUs (AMD EPYC), summing to 31 s.", "r²SCAN relaxation (12 atoms, 192 k-points, 6 steps): 15 s on 16 vCPUs (AMD EPYC).", "r²SCAN single point with band energies (12 atoms, 245 k-points, bands at 338 k-points): 16 s on 16 vCPUs (AMD EPYC).", "Together these used 19 vCPU-minutes."]}}